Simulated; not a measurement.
{"title": "The binding of Ti–N pairs in Al", "host": {"structure": "face-centred cubic", "space_group": "Fm-3m (225)", "sites_in_the_supercell": 108, "its_shortest_side_Å": 12.0}, "method": "Plane-wave PAW DFT in VASP 6.6.1, at 0 K and with no zero-point energy, in one periodic supercell of the ideal crystal. The learned potential PET-MAD proposed starts, and r²SCAN relaxed them. PBEsol and RPBE are single points on those structures, scaled to each one's own volume, and might themselves prefer others. r²SCAN is corrected to a denser k-mesh, on which the other two ran self-consistently. All three share r²SCAN's correction for elastic images. Relaxations were at a fixed lattice, at 420 eV on a 2×2×2 shifted mesh. The pairs' began shaken, and any symmetry that they nearly ended with was then made exact. The guests' values are from final single points at 500 eV, on a 4×4×4 shifted mesh in r²SCAN, with Gaussian smearing of 0.2 eV extrapolated to none. The denser mesh is 6×6×6 shifted, with r²SCAN's density held, so VASP warns of its stress and forces, which aren't used. The potential relaxed 35 placings of the pair, and r²SCAN 3 of those: the nearest few, and the potential's lowest. So a lower form, or a bound one further apart, can have been missed. Sites are compared without the correction for images, with a replaced atom going to the bulk. Alone, Ti was first relaxed without spin, and then given a starting moment in the final point. No lone moment over 0.15 μB lasted, and the pairs ran without spin. A run with spin began with a few cycles of PBEsol+U, which aren't meant to converge, so that its moments started full. No value has a U.", "definitions": "A binding energy is the total energy of the two lone guests' cells, less that of the pair's cell and the perfect one, so it's positive where they attract. It's corrected for each cell's elastic energy with its periodic images, by point dipoles in an anisotropic continuum, from r²SCAN's stresses and stiffness in all three methods. Each guest is on the site that r²SCAN found lowest for it alone, of those listed as tried, and may shift in a pair. Only the lowest place of each sort is given, and another, such as a second kind of void, can lie within 0.03 eV. The host lacks only the atoms that the guests replace. No further vacancy, antisite or third guest takes part, and nothing precipitates, though any of those may lie far lower. Spins are collinear, with no spin–orbit coupling. A relaxation volume is that by which the free crystal would swell, and a moment is that in the atom's own sphere. A guest's neighbours are the host's atoms up to 0.35 Å beyond its nearest. A lone guest's offset of under 0.1 Å from its site may only be left from a shaken start.", "lab_check": "Pairs of a substitutional and an interstitial guest missed our mark against measurements. For O with Ti, V and Ta in Nb, r²SCAN binds too weakly by 0.19, 0.14 and 0.24 eV (27, 25 and 80%), so its mean error is 37% of their mean binding, where the mark was 30%. The signs and the order are right. Those measurements (Lauf and Altstetter, Acta Metall. 27, 1979) rest on a model of trapping in alloys of a few per cent. No other host, and no interstitial but O, was checked.", "known_errors": "The cell's size is probably the largest error. Going from 108 to 256 atoms moved r²SCAN's binding energy of the closest pair by 0.004 eV (2%) for Al–Al in Cu and 0.005 (10%) for Cu–Cu in Al, but by 0.08 (48%) for Ti–O in Al, whose greatest fell by 0.06 (60%). So one of under about 0.1 eV may be the cell's, even where the methods agree. Relaxing at the coarser settings can leave 0.02 eV, which is 20% of a weak binding of 0.1 eV. In five cases, denser meshes moved r²SCAN's by up to 0.024 eV (at most 14% of a case's largest), and the other two methods', with the shared correction, by up to 0.04 (at most 42%). In two, a higher cutoff with harder datasets moved them by up to 0.008 eV (5%). Those tests moved a lone guest's relaxation volume by up to 1.3 Å³ (20%). A harder search with the same potential, from another seed, found no lower pair in 6 of 6 cases. All these tests were in Al or Cu, but for one of the self-consistent mesh in Mo. Halving the smearing moves a binding energy by 0.005 eV on average (5% of a weak one), and by up to 0.025. No second code has repeated these values.", "host's_volume_per_atom_Å³": {"r²SCAN": 15.85, "PBEsol": 16.19, "RPBE": 16.76}, "lone_guests_in_r²SCAN": {"Ti": {"site": "in place of Al", "neighbours_Å": "12 Al at 2.80", "off_its_site_Å": 0.0, "Bader_charge": 0.92, "moment_μB": 0.0, "relaxation_volume_Å³": 0.8, "principal_elastic_dipoles_eV": [0.5, 0.5, 0.5]}, "N": {"site": "between the sites", "other_sites_tried_eV_above_it": {"started in a vacancy of Al, but a host atom then left its own site": 0.78}, "neighbours_Å": "4 Al at 1.86", "Bader_charge": -2.46, "relaxation_volume_Å³": 10.8, "principal_elastic_dipoles_eV": [6.3, 6.3, 6.3]}}, "pairs": [{"distance_Å": 1.92, "binding_energy_eV": {"r²SCAN": -0.138, "PBEsol": -0.114, "RPBE": -0.123}, "of_which_the_corrections_eV": {"for_images": 0.005, "r²SCAN's_to_the_densest_mesh": 0.029}, "r²SCAN": {"shared_neighbours": 3, "host's_largest_move_Å": 0.17, "Ti": {"neighbours_Å": "3 Al at 2.81, 6 Al at 2.83, 3 Al at 2.98", "off_its_site_Å": 0.04, "Bader_charge": 1.14}, "N": {"neighbours_Å": "3 Al at 1.85", "Bader_charge": -2.26}}}, {"distance_Å": 3.51, "binding_energy_eV": {"r²SCAN": -0.192, "PBEsol": -0.166, "RPBE": -0.165}, "of_which_the_corrections_eV": {"for_images": 0.003, "r²SCAN's_to_the_densest_mesh": 0.024}, "r²SCAN": {"shared_neighbours": 2, "host's_largest_move_Å": 0.2, "Ti": {"neighbours_Å": "2 Al at 2.76, 3 Al at 2.78, 2 Al at 2.81, 1 Al at 2.83, 2 Al at 2.84, 2 Al at 2.85", "off_its_site_Å": 0.1, "Bader_charge": 0.89}, "N": {"neighbours_Å": "1 Al at 1.83, 1 Al at 1.85, 2 Al at 1.87", "Bader_charge": -2.46}}}, {"distance_Å": 4.34, "binding_energy_eV": {"r²SCAN": 0.133, "PBEsol": 0.131, "RPBE": 0.12}, "of_which_the_corrections_eV": {"for_images": 0.003, "r²SCAN's_to_the_densest_mesh": 0.022}, "r²SCAN": {"shared_neighbours": 1, "host's_largest_move_Å": 0.14, "Ti": {"neighbours_Å": "1 Al at 2.72, 5 Al at 2.80, 6 Al at 2.81", "off_its_site_Å": 0.01, "Bader_charge": 0.92}, "N": {"neighbours_Å": "2 Al at 1.85, 2 Al at 1.86", "Bader_charge": -2.46}}}], "greatest_binding_energy_of_these_eV": {"r²SCAN": 0.133, "PBEsol": 0.131, "RPBE": 0.12}, "the_methods'_agreement": {"the_closest_form": "repels in r²SCAN, PBEsol and RPBE", "each_method's_lowest_form": "attracts in r²SCAN, PBEsol and RPBE", "methods_that_prefer_another_form_than_r²SCAN's_by_over_0.02_eV": "none"}, "pairing_constant": {"about": "The number of pairs over the product of the lone guests' numbers, all three counted per host atom, in a dilute solution at equilibrium. It's summed over the listed forms that bind, each by its number of orientations, and has no vibrational or magnetic entropy, so it's good only to an order of magnitude at best. It's less sure where a lone guest rattles on its site, as F does in Cu, whose 24 orientations could as well count as one. The guests may not move fast enough to reach it.", "log10_at_100_°C": {"r²SCAN": 2.9, "PBEsol": 2.8, "RPBE": 2.7}, "log10_at_400_°C": {"r²SCAN": 2.1, "PBEsol": 2.1, "RPBE": 2.0}}, "atoms_near_r²SCAN's_lowest_pair_Å": "Ti 0.00 0.00 0.00; N -2.98 -1.01 -2.98; Al -1.91 -2.07 -4.07; Al -4.07 -2.07 -1.91; Al -1.92 0.09 -1.92; Al -4.06 0.05 -4.06; Al 1.98 0.00 1.98; Al 1.98 -1.98 0.00; Al 0.00 -1.98 1.98; Al -1.98 -1.99 0.04; Al 0.04 -1.99 -1.98; Al 1.98 1.99 0.00; Al -1.98 0.00 1.99; Al 0.00 1.99 1.98; Al 1.99 0.00 -1.98; Al -1.98 1.99 0.01; Al 0.01 1.99 -1.98; Al -1.98 -4.03 -1.98; Al -1.98 2.02 -3.99; Al -3.99 2.02 -1.98; Al -4.00 -4.04 -4.00; Al -4.02 0.01 0.04; Al -1.99 0.00 -6.02; Al 0.04 0.01 -4.02; Al -6.02 0.00 -1.99; Al -4.00 -2.01 -6.03; Al -6.03 -2.01 -4.00", "doubts": ["Some of these results are doubtful; see the notes after them."], "notes_on_the_results": {"doubts": ["r²SCAN's binding energy is still +0.13 eV in the farthest form, so further shells, and the guests' periodic images, may matter too."]}, "run_times": ["a reference's energy against its size, by r²SCAN in VASP (1 atoms): 53 s on 32 vCPUs (AMD EPYC).", "a reference's energy against its size, by PBEsol in VASP (1 atoms): 31 s on 32 vCPUs (AMD EPYC).", "a reference's energy against its size, by RPBE in VASP (1 atoms): 35 s on 32 vCPUs (AMD EPYC).", "a relaxation by r²SCAN at the quick settings, in VASP, 11 runs (108 to 109 atoms): 159 to 1,739 s each on 32 vCPUs (AMD EPYC, Intel Xeon).", "the strained host, for its stiffness, by r²SCAN in VASP, 6 runs (1 atoms): 191 to 357 s each on 32 vCPUs (AMD EPYC).", "tests of the perfect cell for a distortion and a moment, by r²SCAN in VASP (108 atoms): 1,274 s on 32 vCPUs (AMD EPYC).", "a single point by r²SCAN at the final settings, and on a denser mesh with its density held, in VASP, 7 runs (108 to 109 atoms): 984 to 5,496 s each on 32 vCPUs (AMD EPYC).", "a search with the learned potential PET-MAD, 6 runs: 35 to 133 s each on 8 vCPUs (AMD EPYC, Intel Xeon).", "a single point by PBEsol at the final settings, in VASP, 6 runs (108 to 109 atoms): 220 to 3,224 s each on 32 vCPUs (AMD EPYC, Intel Xeon).", "a single point by RPBE at the final settings, in VASP, 6 runs (108 to 109 atoms): 363 to 2,478 s each on 32 vCPUs (AMD EPYC, Intel Xeon)."]}